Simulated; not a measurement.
{"formula": "HfPd2Au4", "space_group": "C2/m", "property": "plasma frequency and Fermi velocity", "method": {"name": "r²SCAN", "program": "The DFT code and BoltzTraP2 26.3.1", "known_error": "In our tests on 28 metals, its plasma frequencies missed the measured ones by 13% in the median and were mostly too high, most of all in the magnets Fe and FeSn, at 1.7 and 2.6 times the measured."}, "notes": ["BoltzTraP2 interpolated the bands from 1161 irreducible k-points. The sums over the Fermi surface are at 300 K, without spin–orbit coupling. The plasma frequency is Drude's, unscreened. All electrons are taken to have one mean free path λ, which isn't calculated. Correlations that make electrons heavier are left out."], "values": {"plasma_frequency_eV": 3.52, "rms_fermi_velocity_1e5_m_per_s": 6.31, "resistivity_times_mean_free_path_1e-16_ohm_m2": 27.9, "lowest_plasma_frequency_eV": 2.62, "highest_plasma_frequency_eV": 4.27, "resistivity_times_mean_free_path_along_best_axis_1e-16_ohm_m2": 18.4, "resistivity_times_mean_free_path_along_worst_axis_1e-16_ohm_m2": 47.0}, "structure": {"cell": {"a": 8.183, "b": 7.944, "c": 3.915, "beta": 91.58}, "sites": [["Hf", "2a", 0, 0, 0], ["Pd", "4i", 0.2399, 0, 0.5022], ["Au", "4e", 0.25, 0.25, 0], ["Au", "4h", 0, 0.2682, 0.5]], "relaxed_in": "r²SCAN", "starting_structure": "a calculated one from the Alexandria database"}, "ground_state": {"method": "r²SCAN", "program": "dft", "energy_above_hull_meV_per_atom": 71, "magnetic_order": "none"}, "notes_on_the_results": {"notes": ["The plasma frequency is 4.27 eV at 13° from [10−1], 3.49 along b and 2.62 at 26° from [101], with a root mean square of 3.52. On their own k-mesh, these sums have 0.22 states per eV and atom at the Fermi level.", "The resistivity times λ is 18.4 × 10⁻¹⁶ Ω m² at 14° from [10−1], 31.3 along b and 47.0 at 25° from [101], with a harmonic mean of 27.9.", "The remaining notes are on the crystal's structure and ground state.", "Another structure of this formula, one built by analogy with a form of Pd₂CuAu₄, in space group C2/m too but with its atoms arranged differently, lies 64 meV per atom below the crystal."]}, "run_times": {"this_property": ["r²SCAN single point with band energies, 5 runs (7 atoms, 350 k-points): from 14 s (bands at 165 k-points) to 21 s (bands at 320 k-points) on 16 vCPUs (Intel Xeon), summing to 87 s.", "BoltzTraP2, band interpolation and Boltzmann transport, 3 runs (7 atoms, 4 bands): from 7 s (165 irreducible k-points) to 11 s (1,161 irreducible k-points) on 4 vCPUs (AMD EPYC), summing to 25 s.", "Together these used 25 vCPU-minutes."]}}